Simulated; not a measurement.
{"formula": "NaMgAs", "space_group": "P4/nmm", "property": "surface energy and band edges", "of": {"face": "(1 0 0)", "termination": "NaMgAs, with NaMgAs at 2.20 Å beneath it as cut"}, "method": {"name": "r²SCAN on a slab, with HSE06 for the band edges that are marked so", "program": "dft", "known_error": "In our tests on ten faces, ionisation energies were on average 0.4 eV off in HSE06 and 0.8 in r²SCAN, and up to 1.1 and 1.7 too low (MgO), and seven faces' affinities 0.3 and 0.4 eV off on average, and up to 0.9 and 1.2; the surface energy is untested."}, "notes": ["The band edges are the crystal's own, and leave out the face's states in the gap.", "The cut breaks 12.8 Na–As (3.29 Å) and 6.4 Mg–As (2.68 Å) bonds per nm², for the two new faces together.", "The slab is bare and stoichiometric. A learned potential (PET-OMat) chose its cut and starting positions, from which r²SCAN relaxed it, with its middle held. A reconstruction may have been missed.", "The remaining notes are on the crystal's structure and ground state.", "The gap in r²SCAN is typically 20 to 30% too narrow, by our tests."], "structure": {"origin_choice": 2, "cell": {"a": 4.393, "c": 7.111}, "sites": [["Na", "2c", 0.25, 0.25, 0.3674], ["Mg", "2a", 0.75, 0.25, 0], ["As", "2c", 0.25, 0.25, 0.7843]], "relaxed_in": "r²SCAN", "starting_structure": "a measured one from the Crystallography Open Database", "slab": {"atoms": 36, "thickness_A": 26.4, "surface_cell": {"a": 4.39, "b": 7.11, "gamma": 90.0}}}, "values": {"surface_energy_J_per_m2": 0.66, "ionisation_energy_eV": 4.49, "electron_affinity_eV": 2.79, "ionisation_energy_hse06_eV": 4.65, "electron_affinity_hse06_eV": 2.87, "gap_at_face_eV": 1.59, "empty_surface_states_below_conduction_bottom_eV": 0.1, "tensile_surface_stress_averaged_over_directions_N_per_m": -0.2, "outer_atoms_move_out_from_slab_middle_A": {"Na": -0.3, "Mg": -0.04, "As": -0.06}}, "ground_state": {"method": "r²SCAN", "program": "dft", "energy_above_hull_meV_per_atom": 0, "magnetic_order": "none"}, "notes_on_the_results": {"notes": ["Another cut of this face gives 0.68 J/m²."]}, "run_times": {"this_property": ["The learned potential PET-OMat, first guess at the structure, which DFT may not use (6 atoms): 7 s on 4 vCPUs (AMD EPYC).", "The learned potential PET-OMat, screening and relaxations of candidate slabs, 3 runs (at most 128 atoms): from 28 s (1 face) to 2.4 min (12 faces) on 16 vCPUs (AMD EPYC), summing to 3.7 min.", "r²SCAN relaxation in a fixed cell, 2 runs (16 k-points, cell with vacuum): 12 s (12 atoms, 3 steps) and 21 s (18 atoms, 2 steps) on 4 vCPUs (Intel Xeon).", "r²SCAN relaxation in a fixed cell, 6 runs (cell with vacuum): from 17 s (24 atoms, 8 k-points, 4 steps) to 1.7 min (72 atoms, 8 k-points, 5 steps) on 16 vCPUs (Intel Xeon), summing to 4.4 min.", "r²SCAN single point, 12 runs: from 5 s (6 atoms, 100 k-points) to 30 s (24 atoms, 15 k-points, cell with vacuum) on 4 vCPUs (Intel Xeon), summing to 2.7 min.", "r²SCAN single point, 5 runs (cell with vacuum): from 20 s (36 atoms, 15 k-points) to 2.5 min (72 atoms, 14 k-points) on 16 vCPUs (Intel Xeon), summing to 4.2 min.", "r²SCAN single point with band energies, 4 runs (cell with vacuum): from 11 s (18 atoms, 25 k-points, bands at 23 k-points) to 3.8 min (72 atoms, 14 k-points, bands at 21 k-points) on 16 vCPUs (Intel Xeon), summing to 6.0 min.", "r²SCAN single point with band energies, 2 runs (6 atoms, bands at 1 k-point): 5 s (64 k-points) and 5 s (75 k-points) on 4 vCPUs (Intel Xeon).", "HSE06 single point with band energies (6 atoms, 64 k-points, bands at 1 k-point): 13 s on 16 vCPUs (AMD EPYC).", "HSE06 single point, 4 runs (cell with vacuum): from 12 s (12 atoms, 9 k-points) to 5.3 min (48 atoms, 8 k-points) on 16 vCPUs (Intel Xeon), summing to 7.5 min.", "Together these used 7.2 vCPU-hours.", "These runs were for 4 cuts of its faces together."]}}